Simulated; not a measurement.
{"formula": "C6H8O5", "space_group": "P2/c", "property": "electric field gradients and quadrupole couplings", "method": {"name": "r²SCAN+rVV10", "program": "dft", "known_error": "In our tests on 74 crystals, 83 quadrupole couplings of various elements lay typically 10% from the measured ones, and within 25% four times in five, though small ones can be far off."}, "notes": ["The gradients are for atoms at rest. Vzz is the tensor's principal value of largest size. A coupling is the size of eQVzz/h, for the isotope's tabulated quadrupole moment Q (Stone, IAEA, INDC(NDS)-0833, 2021). A site's number counts its element's sites in the structure's order.", "Our tests had no ²H. Where water or a CH₃, NH₃ or NH₄ group turns, a measured coupling is an average, and can be far smaller.", "The remaining notes are on the crystal's structure and ground state.", "In a crystal of molecules, the gap in r²SCAN+rVV10 was typically 35 to 45% narrower than by G₀W₀ in our tests."], "caution": "Some of these results are doubtful; see the notes after them.", "structure": {"cell": {"a": 13.313, "b": 3.52, "c": 16.585, "beta": 128.51}, "sites": [["C", "4g", 0.0614, 0.1204, 0.1008], ["C", "4g", 0.0698, 0.0429, 0.4636], ["C", "4g", 0.13, 0.0752, 0.064], ["C", "4g", 0.3708, 0.4107, 0.9312], ["C", "4g", 0.4333, 0.4455, 0.3951], ["C", "4g", 0.4366, 0.355, 0.0358], ["H", "4g", 0.0555, 0.2011, 0.8096], ["H", "4g", 0.0723, 0.3728, 0.2131], ["H", "4g", 0.2245, 0.0035, 0.4774], ["H", "4g", 0.2315, 0.1403, 0.1138], ["H", "4g", 0.2704, 0.3319, 0.8768], ["H", "4g", 0.2779, 0.3625, 0.2568], ["H", "4g", 0.4293, 0.0936, 0.1373], ["H", "4g", 0.4422, 0.3198, 0.7513], ["O", "2e", 0, 0.6306, 0.25], ["O", "2f", 0.5, 0.8476, 0.25], ["O", "4g", 0.1268, 0.7684, 0.7014], ["O", "4g", 0.1348, 0.0866, 0.4246], ["O", "4g", 0.3714, 0.214, 0.0684], ["O", "4g", 0.3708, 0.3887, 0.2922]], "relaxed_in": "r²SCAN+rVV10", "starting_structure": "a measured one from the Crystallography Open Database"}, "values": {"sites": {"C1": {"Vzz_1e21_V_per_m2": -2.83, "asymmetry": 0.98}, "C2": {"Vzz_1e21_V_per_m2": -2.77, "asymmetry": 0.92}, "C3": {"Vzz_1e21_V_per_m2": 1.19, "asymmetry": 0.11}, "C4": {"Vzz_1e21_V_per_m2": 1.13, "asymmetry": 0.31}, "C5": {"Vzz_1e21_V_per_m2": -2.71, "asymmetry": 0.95}, "C6": {"Vzz_1e21_V_per_m2": -2.86, "asymmetry": 0.9}, "H1": {"Vzz_1e21_V_per_m2": 3.38, "asymmetry": 0.1, "isotope": "2H", "quadrupole_coupling_size_MHz": 0.234, "highest_NQR_line_MHz": 0.181}, "H2": {"Vzz_1e21_V_per_m2": 2.91, "asymmetry": 0.16, "isotope": "2H", "quadrupole_coupling_size_MHz": 0.201, "highest_NQR_line_MHz": 0.159}, "H3": {"Vzz_1e21_V_per_m2": 3.09, "asymmetry": 0.17, "isotope": "2H", "quadrupole_coupling_size_MHz": 0.213, "highest_NQR_line_MHz": 0.169}, "H4": {"Vzz_1e21_V_per_m2": 2.9, "asymmetry": 0.11, "isotope": "2H", "quadrupole_coupling_size_MHz": 0.201, "highest_NQR_line_MHz": 0.156}, "H5": {"Vzz_1e21_V_per_m2": 2.91, "asymmetry": 0.1, "isotope": "2H", "quadrupole_coupling_size_MHz": 0.201, "highest_NQR_line_MHz": 0.156}, "H6": {"Vzz_1e21_V_per_m2": 2.98, "asymmetry": 0.2, "isotope": "2H", "quadrupole_coupling_size_MHz": 0.206, "highest_NQR_line_MHz": 0.165}, "H7": {"Vzz_1e21_V_per_m2": 2.93, "asymmetry": 0.16, "isotope": "2H", "quadrupole_coupling_size_MHz": 0.203, "highest_NQR_line_MHz": 0.16}, "H8": {"Vzz_1e21_V_per_m2": 3.43, "asymmetry": 0.09, "isotope": "2H", "quadrupole_coupling_size_MHz": 0.237, "highest_NQR_line_MHz": 0.183}, "O1": {"Vzz_1e21_V_per_m2": -12.0, "asymmetry": 0.9, "Vzz_axis": "at 90° to the line to its nearest atom, an H", "isotope": "17O", "quadrupole_coupling_size_MHz": 7.45, "highest_NQR_line_MHz": 2.0}, "O2": {"Vzz_1e21_V_per_m2": -11.8, "asymmetry": 0.93, "Vzz_axis": "at 90° to the line to its nearest atom, an H", "isotope": "17O", "quadrupole_coupling_size_MHz": 7.33, "highest_NQR_line_MHz": 1.96}, "O3": {"Vzz_1e21_V_per_m2": 15.0, "asymmetry": 0.88, "Vzz_axis": "at 46° to the line to its nearest atom, an H", "isotope": "17O", "quadrupole_coupling_size_MHz": 9.29, "highest_NQR_line_MHz": 2.51}, "O4": {"Vzz_1e21_V_per_m2": 14.9, "asymmetry": 0.8, "Vzz_axis": "along a", "isotope": "17O", "quadrupole_coupling_size_MHz": 9.2, "highest_NQR_line_MHz": 2.51}, "O5": {"Vzz_1e21_V_per_m2": 14.9, "asymmetry": 0.86, "Vzz_axis": "at 46° to the line to its nearest atom, an H", "isotope": "17O", "quadrupole_coupling_size_MHz": 9.24, "highest_NQR_line_MHz": 2.5}, "O6": {"Vzz_1e21_V_per_m2": 14.8, "asymmetry": 0.89, "Vzz_axis": "at 49° to the line to its nearest atom, an H", "isotope": "17O", "quadrupole_coupling_size_MHz": 9.18, "highest_NQR_line_MHz": 2.47}}}, "ground_state": {"method": "r²SCAN+rVV10", "program": "dft", "energy_above_hull_meV_per_atom": 173, "magnetic_order": "none"}, "notes_on_the_results": {"notes": ["By Löwdin's projections, O3's p orbital along the axis of Vzz holds 1.34 electrons, and the two across it 1.77 each on average; O4's p orbital along the axis of Vzz holds 1.34 electrons, and the two across it 1.77 each on average; O5's p orbital along the axis of Vzz holds 1.34 electrons, and the two across it 1.77 each on average. These counts move charge from anions to cations, so they compare only between sites with like neighbours, and to about 0.03 electron. In our tests such counts followed large changes of a gradient, but not always those of about 10%.", "Where the asymmetry is near 1, Vzz's sign and axis say little.", "The remaining notes are on the crystal's structure and ground state.", "Its volume ends 6% smaller than in the measured structure from which it began. The calculation leaves out thermal and zero-point expansion."]}, "run_times": {"this_property": ["r²SCAN+rVV10 single point with electric field gradients (76 atoms, 72 k-points): 19 s on 16 vCPUs (AMD EPYC).", "r²SCAN+rVV10 single point (76 atoms, 72 k-points): 24 s on 16 vCPUs (AMD EPYC).", "Together these used 11 vCPU-minutes."]}}